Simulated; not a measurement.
{"defect": "a dangling bond on Si, backed by three Si", "passivant": "H", "place": "0.6 Å into the Si from interface 2, the lower (001) face of Si under Al₂O₃", "stack": "Al₂O₃ on Si(001)", "series": ["one dangling bond's passivants (at H126, a dangling bond on Si, backed by three Si) in a stack of Al₂O₃ on Si(001), by the passivant", "H on the dangling bonds in a stack of Al₂O₃ on Si(001)"], "model": "The clean cell has 255 atoms and is 10.9 × 10.9 Å in the plane. It repeats 17 Å of Si and 15 Å of amorphous Al₂O₃, with no vacuum. The cell is a periodic stack of 17 Å of Si(001), at its own r²SCAN lattice in the plane, and 15 Å of amorphous Al₂O₃, of about 3.2 g/cm³. The channel's two faces have 24 Si–O and 4 Si–H bonds, and 2 Si–Si between their own atoms. The film has just enough oxygen to close every shell. The learned potentials NEP89 and PET-MAD melted the film and cooled it over about 110 ps, with restraints that kept the faces' chosen bonds, the layers and a small dipole, and kept it from crystallising. It was chosen from several such quenches for a clean gap and a weak field in the channel, in r²SCAN. r²SCAN made and undid 12 defects in it, to let it settle, and relaxed its atoms and its period. A real interface has many local structures, and this is only one model. The disorder of so small a cell leaves a built-in field of about 0.7 V/nm in the film, in HSE06, which shifts its levels with depth.", "method": "Plane-wave PAW DFT in our DFT code, with waves that fade out about a cutoff of 510 eV and end at 561, the one k-point (¼, ¼, ¼) and 0.01 eV of Gaussian smearing. The meta-GGA r²SCAN and the screened hybrid HSE06 each relaxed all the atoms, at a fixed lattice. The learned potential PET-MAD, which knows no charge, relaxed 11 starts of the bare defect and 13 with the passivant, and proposed their forms. Rough neutral single points, and then the relaxed states' orbitals, suggested which charges could be stable with the Fermi level between about -1.6 and 2.0 eV on HSE06's scale below. No charge past ±4 was tried, nor past ±2 in a cell that differs from the clean one only by an O atom or an added H. r²SCAN relaxed the likeliest forms, and any that were built by rule, with the charge +1, 0 or −1 when bare and 0 with the passivant. In each charge that the passivated one held, it also relaxed any new form among the lowest two that another learned potential found from those forms and 32 or more distortions. HSE06 relaxed the lowest of them, and further starts. Each charge's lowest state was then solved again with a free spin and a search for lower electronic states. A charge counts only if it stays at the defect, and its periodic images are removed by this study's own solution of Komsa and Pasquarello's model for layered dielectrics. The single points are only of the charges that HSE06 holds. So small a cell can't show a shallow level. A layer's band edges are calculated apart, in the same functional on a k-mesh, and lined up by the potential at its inner atoms. They are the bulk material's, and lack a thin layer's confinement, though a monolayer's are those of the lone sheet. A crystal's have r²SCAN's shift from spin–orbit coupling, which nothing else has, and a glass's lie in the tails of its bands. No energy has vibrations or temperature.", "known_errors": "Against 10 measured activation energies of H₂'s reaction with dangling bonds and of the H's loss, with zero-point terms, HSE06 was 0.35 eV off on average (16% of their size). That missed our marks, but beat predicting no change between like cases. The others' mean misses were: HISS 0.36 eV (17%), r²SCAN 0.39 eV (18%). At the Si and Ge of a channel, its barriers counted from H₂ in the gas were on average 0.33 eV too low (21%), and its energies to free an H atom 0.48 eV too high (18%). Some of the measured barriers count from H₂ dissolved in the oxide, which could move that first error by 0.1 eV (6%) either way. Those are all in Si, SiGe, SiC or SiO₂, and no other material's, passivant's or step's energy was checked. r²SCAN's anharmonic X–H stretches were on average 2.6% from 12 measured ones, some of them on free surfaces. That failed our check, as it did no better between like cases than predicting no change. Against 10 measured levels of dangling bonds at Si and SiC under SiO₂, HSE06 was 0.58 eV off on average (28% of the gap). That failed our check, as it did no better between like cases than predicting no change. On Si its +1/0 levels were on average 0.31 eV too low (28%), and its 0/−1 levels 0.13 eV too high (12%). On SiC those of a C adatom over a second-layer C, which may not be the measured centre, were 2.01 eV too high (62%). Against 46 measured levels of main-group defects in bulk crystals, placed in the middle of such stacks' channels, HSE06 gave a value for 43, and was 0.13 eV off on average (7% of the gap). That missed our marks, but beat predicting no change between like cases. Against 24 measured levels of transition metals placed likewise, HSE06 was 0.18 eV off on average (13% of the gap). That passed our check. Against 9 measured levels in insulators, which are less surely assigned, HSE06 gave a value for 7, and was 0.54 eV off on average (8% of the insulator's calculated gap), mostly too low. That missed our marks, but beat predicting no change between like cases. Against 36 measured valence offsets at insulators, HSE06 was 0.73 eV off on average (36% of their size), mostly too low. That missed our marks, but beat predicting no change between like cases. HSE06's isotropic hyperfine couplings were a median of 22% from 9 measured ones. That missed our marks, but beat predicting no change between like cases. This stack's HSE06 barrier for holes from Si into amorphous Al₂O₃, as a mean over its interfaces, is 0.44 eV (14%) under the median of 4 laboratories' measurements, which span 0.8 eV. This stack's HSE06 barrier for electrons from the valence edge of Si into amorphous Al₂O₃, as a mean over its interfaces, is 0.74 eV (22%) under the median of 2 laboratories' measurements. A 4×4 k-mesh moved r²SCAN's formation energies of seven defects by up to 0.03 eV (about 1%) in a stack on Si that is 12 Å wide, and a Si vacancy's by 0.18 eV (about 5%) in one of 11 Å. The search for forms had one round unless the method says two, and it can miss a lower one, above all in a glass. After one round, a harder search put some charge over 0.1 eV lower in r²SCAN in 18 of 70 random defects, by 0.55 eV on average (19% of those formation energies) and up to 1.3. After two, a third round did so in 8 of 50 others, by 0.47 eV on average (23% of those formation energies) and up to 1.0. A state with fewer than two unpaired electrons had our DFT code's light search for lower electronic states, and its standard one lowered none of 180 such states. In 139 defects, VASP's r²SCAN levels on the same structures differed by 0.02 eV on average (0.8% of the first layer's HSE06 gap). In 73 cases drawn at random, a wider search from another seed found a passivated form over 0.1 eV lower in r²SCAN for 21, by up to 3.44 eV (74% of its binding energy). In 69 cases, VASP's r²SCAN binding energy on the same structures differed by 0.03 eV on average (0.5%).", "notes": ["The passivated site is the clean stack's own, which was built round this H.", "In each charge the search preferred forms in which the passivant stays as a cap on that atom. One with other bonds can be lower.", "The lone interstitial: In HSE06's charge +1 it brings the new bonds Si34–H256 and Si41–H256. In HSE06's charge −1 it brings the new bond Si37–H256.", "With the passivant: No other charge was run, as no form had an orbital at the defect that could take one in that range. This cell can't show a shallow level.", "With the passivant: The defect may have further levels in its own layer's wider gap, since a charge whose orbital lies in the bands of Si can't be kept on it here."], "conventions": "Edges, levels and orbitals count from each functional's own valence edge of Si, where that layer comes nearest to the bare defect, though a lone interstitial inside that layer counts from the edge at its own place. A built-in field makes that edge vary with depth, which moves any energy that changes the charge. A binding energy is what it takes to remove the passivant, and a reaction energy is negative where passivation gives energy off. An energy at an edge or at mid-gap has the Fermi level there in Si, and each defect in its lowest held charge. Atoms keep their numbers in the clean stack, added ones follow those, and z runs across the layers. Each near atom is at its periodic image nearest the defect, so a bond may cross the cell's edge. An IAO charge is an atom's charge in our DFT code's intrinsic atomic orbitals.", "band_edges_eV": {"HSE06": {"Si": {"valence": 0.0, "conduction": 1.13}, "amorphous Al₂O₃": {"valence": -3.43, "conduction": 2.01}}, "HISS": {"Si": {"valence": 0.0, "conduction": 1.41}, "amorphous Al₂O₃": {"valence": -3.88, "conduction": 2.63}}, "TASK": {"Si": {"valence": 0.0, "conduction": 1.0}, "amorphous Al₂O₃": {"valence": -3.11, "conduction": 3.01}}, "r²SCAN": {"Si": {"valence": 0.0, "conduction": 0.76}, "amorphous Al₂O₃": {"valence": -2.83, "conduction": 1.54}}, "G₀W₀ from HSE06, in the bulk crystal, on HSE06's scale, with no like correction to the defect's levels": {"known_error": "G₀W₀'s edges aren't shown to be better than the hybrids'. It has no vertex terms or vibrations, its gap of Si is 1.41 eV, or 26% over the 1.12 measured at room temperature, and a start from r²SCAN made seven crystals' gaps 6 to 15% narrower.", "Si": {"valence": -0.55, "conduction": 0.86}}}, "binding_energy_eV": {"against a free H atom": {"with both in charge 0": {"HSE06": 3.47, "HISS": 3.53, "r²SCAN": 3.49}, "at the valence edge": {"HSE06": 3.45, "HISS": 3.4, "r²SCAN": 3.49}, "at mid-gap": {"HSE06": 3.47, "HISS": 3.53, "r²SCAN": 3.49}, "at the conduction edge": {"HSE06": 3.11, "HISS": 3.23, "r²SCAN": 3.23}}, "against interstitial H, as found at one place 7.9 Å into the Si": {"at the valence edge, where HSE06 gives that the charge +1": {"HSE06": 2.08, "r²SCAN": 2.24}, "at mid-gap, where HSE06 gives that the charge +1": {"HSE06": 2.67, "r²SCAN": 2.62}, "at the conduction edge, where HSE06 gives that the charge −1": {"HSE06": 2.17, "r²SCAN": 2.33}}}, "reaction_energy_at_mid-gap_eV": {"exchanging atoms with H₂ molecules": {"HSE06": -1.21, "HISS": -1.27, "r²SCAN": -1.16}}, "effect on the gap of Si": {"bare, it has a deep level in the gap; with the passivant, it is neutral across the gap": ["HSE06", "HISS", "r²SCAN"]}, "lowest_held_charges_as_the_Fermi_level_rises_through_that_gap": {"bare": {"HSE06": ["+1", "0", "−1"], "HISS": ["+1", "0", "−1"], "TASK": ["0", "−1"], "r²SCAN": ["0", "−1"]}, "passivated": {"HSE06": ["0"], "HISS": ["0"], "r²SCAN": ["0"]}}, "charge_transition_levels_eV": {"bare": {"+1/0": {"HSE06": 0.02, "HISS": 0.13, "TASK": -0.4, "r²SCAN": -0.25}, "0/−1": {"HSE06": 0.76, "HISS": 1.11, "TASK": 0.39, "r²SCAN": 0.5}}, "passivated": "No deep level was found."}, "agreement_of_the_functionals": {"spread_of_the_binding_energy_at_mid-gap": "0.06 eV, or 2% of HSE06's binding energy", "all_give_the_reaction_with_the_elements_one_sign": true, "all_give_one_effect_on_the_gap": true}, "bare_at_mid-gap_in_HSE06": [{"charge": "0", "net_spin_moment_mu_B": 1, "atoms": [{"atom": "Si8", "bonds_angstrom": {"Si16": 2.33, "Si15": 2.331, "Si5": 2.393}, "bond_angles_degrees": [107.6, 109.2, 111.8], "iao_charge": -0.06, "iao_charge_in_the_clean_stack": 0.07}], "largest_move_of_a_host_atom_angstrom": {"within 5 Å": 0.07, "beyond": 0.01}, "hirshfeld_spins": {"Si8": 0.58}, "hyperfine_couplings_MHz": [{"atom": "Si8", "isotope": "Si-29", "isotropic": -276.8, "principal_values": [-412.9, -209.4, -208.2]}, {"atom": "Si23", "isotope": "Si-29", "isotropic": -39.3, "principal_values": [-46.4, -36.4, -35.0]}, {"atom": "Si22", "isotope": "Si-29", "isotropic": -29.9, "principal_values": [-35.8, -27.5, -26.3]}, {"atom": "Si5", "isotope": "Si-29", "isotropic": -10.9, "principal_values": [-19.5, -7.1, -6.2]}], "localised_orbitals": [{"eV": -0.3, "spin": "up", "filling": 1.0, "share_on_the_near_atoms": 0.58, "largest_shares": {"Si8": 0.27, "Si15": 0.05, "Si23": 0.04, "Si16": 0.04}}, {"eV": 1.17, "spin": "down", "filling": 0.0, "share_on_the_near_atoms": 0.7, "largest_shares": {"Si8": 0.39}}], "included_correction_for_periodic_images_eV": 0.0}], "passivated_in_HSE06": [{"charge": "0", "net_spin_moment_mu_B": 0, "atoms": [{"atom": "Si8", "bonds_angstrom": {"H126": 1.493, "Si16": 2.344, "Si15": 2.344, "Si5": 2.402}, "bond_angles_degrees": [105.8, 107.4, 108.6, 110.1, 111.9, 112.8], "iao_charge": 0.07, "iao_charge_in_the_clean_stack": 0.07}, {"atom": "H126", "bonds_angstrom": {"Si8": 1.493}, "iao_charge": -0.08, "iao_charge_in_the_clean_stack": -0.08}], "distances_across_the_defect_angstrom": {"Si8–H126": 1.49}, "largest_move_of_a_host_atom_angstrom": {"within 5 Å": 0.0, "beyond": 0.0}, "included_correction_for_periodic_images_eV": 0.0, "near_atoms_angstrom": {"H126": [0.21, -0.19, -0.69], "Si8": [-0.21, 0.19, 0.69], "Si16": [1.55, 1.13, 1.91], "Si15": [-1.15, -1.6, 1.88], "Si5": [-1.94, 1.85, 0.53], "O123": [-2.28, 2.01, -1.04], "O121": [2.31, -2.88, -0.72], "Si7": [-2.84, -2.65, 0.56], "O203": [3.46, -0.27, -2.03], "O184": [1.46, -1.99, -3.36], "Si23": [-2.41, -0.3, 3.41], "Si22": [0.26, 2.46, 3.38], "Si13": [-1.08, 3.65, 1.87], "O215": [-0.92, 1.99, -3.67], "Si12": [-3.64, 1.1, 2.03], "O246": [-0.73, -0.6, -4.23], "Al136": [-0.36, -2.3, -3.73], "Al150": [2.66, -0.75, -3.42], "O223": [1.96, 0.84, -3.95]}}], "hydrogen's_vibrations_in_r²SCAN": {"charge": "0", "stretches_with_only_that_bond's_atoms_moving_per_cm": [{"bond": "Si8–H126", "length_angstrom": 1.495, "with_H": {"harmonic": 2138, "anharmonic_fundamental": 2065}, "with_D": {"harmonic": 1538, "anharmonic_fundamental": 1500}}], "harmonic_modes_of_its_H_with_all_other_atoms_held_per_cm": [587, 609, 2103], "their_zero_point_energy_eV": {"H": 0.204, "D": 0.145}}, "run_times": ["r²SCAN relaxation in our DFT code, 44 runs (254 to 256 atoms): 63 to 466 s each on 16 vCPUs (AMD EPYC, Intel Xeon).", "search of the defect's forms with the learned potential PET-MAD, 4 runs (254 to 256 atoms): 220 to 423 s each on 16 vCPUs (AMD EPYC).", "r²SCAN single point with a search for lower states in our DFT code, 8 runs (254 to 256 atoms): 94 to 1,150 s each on 16 vCPUs (AMD EPYC, Intel Xeon).", "r²SCAN rough single points on the proposed forms in our DFT code, 5 runs (254 to 256 atoms): 63 to 253 s each on 16 vCPUs (AMD EPYC, Intel Xeon).", "HSE06 relaxation in our DFT code, 2 runs (255 atoms): 289 to 430 s each on 16 vCPUs (AMD EPYC, AMD EPYC 9755).", "HSE06 single point with a search for lower states in our DFT code, 2 runs (255 atoms): 433 to 1,236 s each on 32 vCPUs (AMD EPYC, AMD EPYC 9755).", "HSE06 relaxation in our DFT code, 6 runs (254 to 256 atoms): 16 to 37 s each on one H200.", "HSE06 single point with a search for lower states in our DFT code, 5 runs (254 to 256 atoms): 31 to 41 s each on one H200.", "HISS single point with a search for lower states in our DFT code, 3 runs (254 atoms): 46 to 63 s each on one H200.", "HISS single point with a search for lower states in our DFT code (255 atoms): 512 s on 32 vCPUs (AMD EPYC).", "TASK single point with a search for lower states in our DFT code, 4 runs (254 to 255 atoms): 87 to 277 s each on 16 vCPUs (AMD EPYC, Intel Xeon).", "relaxations with a learned potential, and not DFT, 7 runs (255 to 256 atoms): 3 to 14 s each on one shared H100.", "HISS single point with a search for lower states in our DFT code (255 atoms): 48 s on one H100.", "r²SCAN displacements of hydrogen in our DFT code (255 atoms): 812 s on 16 vCPUs (AMD EPYC).", "HSE06 relaxation in our DFT code, 3 runs (256 atoms): 16 to 25 s each on one H100.", "HSE06 single point with a search for lower states in our DFT code (256 atoms): 40 s on one H100."]}